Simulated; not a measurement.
{"formula": "GaNb4S8", "space_group": "F-43m", "property": "relaxed structure and ground state", "method": {"name": "r²SCAN", "program": "VASP 6.6.1", "in_general": "The crystal is relaxed with density functional theory in VASP, a plane-wave PAW code, using r²SCAN, a meta-GGA functional, with spin. DFT starts from a learned potential's guess (PET-MAD or PET-OMat) where that lies near the starting structure, and from the starting structure too where the guess goes far. A few collinear magnetic orders are tried wherever a moment survives, and the relaxation keeps the starting symmetry unless such an order lowers it. All this is at 0 K, for perfectly ordered crystals, without zero-point energy, spin–orbit coupling, a Hubbard U or long-range dispersion forces. VASP gives the energies, forces and stresses, and our own optimiser moves the atoms and the cell, with the stress corrected for the finite cutoff."}, "structure": {"cell": {"a": 10.036}, "sites": [["Ga", "4a", 0, 0, 0], ["Nb", "16e", 0.3949, 0.3949, 0.3949], ["S", "16e", 0.1325, 0.1325, 0.1325], ["S", "16e", 0.6318, 0.6318, 0.6318]], "relaxed_in": "r²SCAN", "starting_structure": "a measured one from the Crystallography Open Database", "before_relaxation": {"space_group": "F-43m", "cell": {"a": 9.985}, "sites": [["Ga", "4a", 0, 0, 0], ["Nb", "16e", 0.3946, 0.3946, 0.3946], ["S", "16e", 0.1329, 0.1329, 0.1329], ["S", "16e", 0.6328, 0.6328, 0.6328]]}}, "values": {"volume_Å3_per_atom": 19.44, "density_g_per_cm3": 4.59, "formation_energy_eV_per_atom": -1.202, "cohesive_energy_eV_per_atom": 5.19, "band_gap_eV": 0.0, "magnetic_order": "none"}, "measured": ["Measured at 293 K: a = 9.985 Å (Pocha et al., Journal of the American Chemical Society, 2005; COD 4100183). The relaxed volume is 1.5% larger. In the measured cell, the relaxed fractional coordinates put every atom within 0.02 Å of its measured place."], "notes_on_the_results": {"notes": ["Relaxed GaNb₄S₈: space group F-43m, 13 atoms in the primitive cell, 19.44 Å³ per atom, 4.59 g/cm³", "Neighbours: Ga has 4 S at 2.30 Å [GaS₄ tetrahedron]. Nb has 6 S (3 at 2.41 and 3 at 2.66 Å) and 3 Nb at 2.98 Å [NbS₆ octahedron, uneven bonds, angles 78 to 102°]. S1 has 1 Ga at 2.30 Å and 3 Nb at 2.66 Å. S2 has 3 Nb at 2.41 Å.", "Formation energy: −1.202 eV per atom, from α-Ga (space group Cmce), bcc Nb (space group Im-3m) and orthorhombic S₈ (space group Fddd).", "Magnetism: no moments. No lower state came from starting with parallel spins.", "Band gap (r²SCAN): none, so it is a metal. The density of states at the Fermi level, averaged over about 0.1 eV, is 0.50 per eV per atom."]}, "run_times": {"this_calculation": ["VASP, r²SCAN single point, 4 runs (13 atoms): from 93 s (5×5×5 k-mesh, light settings) to 5.7 min (6×6×6 k-mesh) on 4 vCPUs, summing to 14 min.", "The learned potential PET-OMat, finite-difference Hessian to precondition DFT's relaxation (13 atoms): 9 s on 4 vCPUs (Intel Xeon).", "VASP, r²SCAN relaxation (13 atoms, 5×5×5 k-mesh, 2 steps): 3.0 min on 16 vCPUs (AMD EPYC).", "VASP, r²SCAN single point with band energies (13 atoms, 6×6×6 k-mesh, bands at 32 k-points): 4.0 min on 16 vCPUs (Intel Xeon).", "Together these used 2.9 vCPU-hours."]}}